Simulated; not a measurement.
{"conductor": "CoSi2 (fluorite)", "boundary": "Σ5 (310)[001] symmetric tilt boundary", "disorientation_deg": 36.9, "guest": "Ru in place of Co", "series": ["The resistance that guests add to the Σ5 (310)[001] symmetric tilt boundary of CoSi2 (fluorite)", "The resistance that Ru adds to conductors' grain boundaries"], "method": "Landauer transmission at zero bias between two semi-infinite perfect crystals, from plane-wave PAW DFT in our DFT code, in r²SCAN, PBEsol and LAK (the meta-GGA of Lebeda, Aschebrock and Kümmel), all on one structure. The junction's potential comes from a slab of 351 atoms, with about 15 Å or more of each crystal, k-points that span 38 Å or more, a Gaussian smearing of 0.1 eV and no search for lower electronic states. Each crystal's potential comes from a bulk run of its own. The plane waves fade out smoothly around 510 eV in r²SCAN, 390 eV in PBEsol and 570 eV in LAK. The conductance per area, G, is averaged over the electrons' energies at 300 K, with the atoms at rest, and is summed over 310 inequivalent k-points in r²SCAN, which the program refined. With G₁ and G₂ the perfect crystals' ballistic conductances, the specific resistance is 1/G − (1/G₁ + 1/G₂)/2, a formula that takes the arriving electrons' directions to be randomised. 1 fΩ m² is 10⁻¹⁵ Ω m². Those sizes and methods are of the cell with 1.12 guests per nm². The clean boundary has the same cutoffs, in its own repeat.", "structure_found_by": "The clean boundary is flat, ordered and at 0 K. 6,984 trials on interatomic potentials, ranked by the learned potential PET-MAD, proposed its forms, at the crystal's own composition. r²SCAN relaxed the best in a periodic bicrystal, whose boundaries are about 12 Å apart, and this is the lowest that ended soundly, or the simplest that ties with it. It was then set between two perfect crystals at r²SCAN's lattice, which were held at the offset of that bicrystal's grains, and r²SCAN relaxed the 19 Å between them again, in a slab with about 7 Å or more of each. At 1.12 guests per nm², a learned potential proposed the guest's sites, r²SCAN relaxed 7 of them, and the lowest sound one was taken. Every cell was relaxed as a bicrystal with guests at one of its two boundaries, whose grains could part and slide, and then between perfect crystals as the clean one was. The guests are an ordered array, and not a random one. The dilute guest had no moment over 0.1 μB, so no cell has spin.", "tests": "On 15 ordered grain boundaries in 11 conductors, 25 Å of each crystal in the slab changed the resistance by at most 0.5%. Relaxing a region about 10 Å thicker around each of those boundaries changed its resistance by at most 2%. As a second code, SIESTA with TBtrans repeated 200 of our smaller ordered boundaries in PBEsol, on the same structures and by the same formula. Of those, 95 had a guest, and 183 were drawn at random. It gave no result on 2 more. Our DFT code's whole resistance differed from SIESTA's by a median 1.3%, and by at most 20%. In seven null tests, in which the guest was the host's own atom in a shaken supercell, the resistance came within 1.5% of the clean boundary's, and our margin for a real change is twice that. Without the refined run, what the guests add in the main method moved by a median 0.2% of the clean boundary's resistance, and by at most 3%, in 51 cells of 19 cases. A null test at copper's coherent twin was then 3.6% off, so without that run the margin is 7% at a boundary that reflects under a tenth.", "lab_check": "We found no usable measurement of what a known amount of an impurity adds to a boundary's resistance. On elemental metals' clean boundaries this method missed its lab check, as in earlier studies, since real polycrystals resisted up to several times as much.", "doubts": ["Some of these results are doubtful; see the notes after them."], "the_dilute_site": {"about": "In r²SCAN, PBEsol and RPBE, on r²SCAN's structures, scaled to each method's lattice, at a fixed length and at 0 K. A negative energy favours the boundary over the guest's lowest such site in the bulk. In 20 tests, twice the area moved such an energy by about 0.04 eV on average (3 to 6% of the mean size), and by 0.2 eV at most. The lab check above isn't of these energies.", "sort": "in place of Co", "distance_from_the_boundary's_plane_A": 0.01, "segregation_energy_eV": {"r²SCAN": -1.34, "PBEsol": -1.27, "RPBE": -1.14}}, "by_coverage": [{"guests_per_nm2": 1.12, "guests'_spacing_along_their_rows_and_between_those_A": [8.4, 10.6], "doubts": ["Some of these results are doubtful; see the notes after them."], "results": {"r²SCAN": {"specific_resistance_fOhm_m2": 2.35, "conductance_per_fOhm_m2": 0.2776, "perfect_crystal's_ballistic_conductance_per_fOhm_m2": 0.795, "percent_of_channels_reflected": 65.1, "program's_estimate_of_the_k_sum's_error_in_the_conductance_percent": 0.8}, "PBEsol": {"specific_resistance_fOhm_m2": 2.25, "conductance_per_fOhm_m2": 0.2866, "perfect_crystal's_ballistic_conductance_per_fOhm_m2": 0.809, "percent_of_channels_reflected": 64.6, "program's_estimate_of_the_k_sum's_error_in_the_conductance_percent": 0.7}, "LAK": {"specific_resistance_fOhm_m2": 2.43, "conductance_per_fOhm_m2": 0.2702, "perfect_crystal's_ballistic_conductance_per_fOhm_m2": 0.787, "percent_of_channels_reflected": 65.7, "program's_estimate_of_the_k_sum's_error_in_the_conductance_percent": 0.9}}, "clean_boundary's_specific_resistance_fOhm_m2": {"r²SCAN": 2.35, "PBEsol": 2.23, "LAK": 2.47}, "added_resistance_fOhm_m2": {"r²SCAN": -0.01, "PBEsol": 0.03, "LAK": -0.04}, "added_as_percent_of_the_clean": {"r²SCAN": 0, "PBEsol": 1, "LAK": -2}, "agreement": "The change is within our margin of 3% in every method.", "in_r²SCAN": {"guest's_neighbours_within_1.25_times_its_shortest_bonds_A": {"Si": [2.39, 2.43, 2.47, 2.52, 2.53, 2.58, 2.6, 2.6, 2.67]}, "widening_over_the_clean_boundary_A": 0.04, "grains'_slide_from_the_start_A": 0.02, "largest_change_in_a_distance_under_3.5_A_from_the_start_A": 0.02, "guest's_Bader_charge_e": -0.93}, "notes_on_the_results": {"doubts": ["In r²SCAN and PBEsol and LAK this cell or the clean one lacks the second, refined self-consistent run, so their difference is less sure."]}}], "the_boundary": {"about": "In r²SCAN, for the clean boundary in the periodic bicrystal. A bond joins unlike atoms within 2.88 Å. An atom is disturbed if its neighbours lie, as a root mean square, over a tenth of the shortest bond from their places in either grain.", "lattice_constants_A": [5.316, 5.316, 5.316], "energy_J_m2": 1.29, "excess_volume_A3_per_A2": 0.22, "repeat's_area_A2": 89.4, "the_boundary's_plane_is": "no mirror or glide plane", "disturbed_atoms_per_nm2": 56.0, "net_bonds_missing_per_nm2": 7.8, "shortest_distances_A": {"bicrystal": {"Co–Co": 2.49, "Co–Si": 2.18, "Si–Si": 2.38}, "bulk": {"Co–Co": 3.76, "Co–Si": 2.3, "Si–Si": 2.66}}}, "structure_at_1.12_guests_per_nm2": {"guest's_place_among_the_atoms_between_counted_from_0": 66, "repeat_in_the_plane_A": [[10.6311, 0.0, 0.0], [0.0, 8.4046, 0.0]], "lower_crystal": {"fills_the_heights_below_A": 3.241, "vectors_A": [[-5.3155, 0.0, 0.0], [0.0, -8.4046, 0.0], [2.6578, -2.5214, 0.8405]], "atoms_A": [["Co", 5.303, 0.14, 6.183], ["Si", 6.632, -0.701, 7.864], ["Si", 9.29, -2.381, 11.226]]}, "atoms_between_A": [["Si", 6.632, 3.501, 3.667], ["Si", 1.326, 3.496, 3.669], ["Si", 3.974, 3.5, 3.668], ["Si", 9.283, 3.498, 3.669], ["Co", 7.957, 7.708, 3.657], ["Co", 2.65, 7.707, 3.661], ["Si", 9.278, 0.989, 4.494], ["Si", 3.984, 0.976, 4.507], ["Si", 6.621, 0.975, 4.513], ["Si", 1.323, 0.985, 4.497], ["Co", -0.013, 5.179, 4.497], ["Co", 5.305, 5.182, 4.503], ["Si", 1.318, 6.86, 5.334], ["Si", 6.628, 6.867, 5.345], ["Si", 9.287, 6.864, 5.332], ["Si", 3.982, 6.862, 5.343], ["Co", 2.661, 2.654, 5.356], ["Co", 7.942, 2.661, 5.356], ["Si", 3.991, 4.335, 6.187], ["Si", 9.279, 4.349, 6.168], ["Si", 1.337, 4.353, 6.155], ["Si", 6.625, 4.348, 6.192], ["Co", 5.3, 0.141, 6.217], ["Co", -0.021, 0.146, 6.167], ["Si", 9.279, 1.821, 7.022], ["Si", 1.323, 1.816, 7.024], ["Co", 2.661, 6.022, 7.025], ["Co", 7.961, 6.041, 7.023], ["Si", 6.626, 1.83, 7.064], ["Si", 3.959, 1.812, 7.06], ["Si", 1.323, 7.704, 7.798], ["Co", 0.011, 3.524, 7.823], ["Si", 9.272, 7.738, 7.851], ["Si", 3.988, 7.688, 7.893], ["Si", 6.608, 7.683, 7.905], ["Co", 5.304, 3.519, 7.915], ["Si", 9.345, 5.241, 8.658], ["Si", 1.308, 5.221, 8.689], ["Si", 6.703, 5.161, 8.708], ["Si", 3.932, 5.165, 8.719], ["Co", 7.943, 0.967, 8.751], ["Co", 2.592, 0.929, 8.763], ["Si", 9.307, 2.635, 9.435], ["Si", 3.882, 2.699, 9.477], ["Si", 1.294, 2.675, 9.518], ["Co", 0.022, 7.03, 9.541], ["Co", 5.309, 6.781, 9.653], ["Si", 6.647, 2.727, 9.639], ["Si", 3.968, 0.098, 10.364], ["Si", 6.582, 0.135, 10.381], ["Co", 8.177, 4.321, 10.373], ["Co", 2.555, 4.336, 10.469], ["Si", 9.295, 0.265, 10.517], ["Si", 1.265, 0.295, 10.598], ["Si", 9.271, 6.17, 11.086], ["Si", 1.368, 6.206, 11.118], ["Co", 5.141, 1.882, 11.15], ["Si", 6.683, 5.821, 11.183], ["Si", 3.885, 6.063, 11.195], ["Co", 10.534, 2.124, 11.308], ["Co", 0.04, 4.643, 11.999], ["Co", 6.559, 3.665, 12.255], ["Si", 4.237, 3.803, 12.257], ["Si", 1.756, 3.083, 12.361], ["Si", 3.36, 1.261, 12.407], ["Si", 8.819, 3.284, 12.417], ["Ru", 7.898, 7.656, 12.439], ["Si", 6.915, 1.427, 12.458], ["Co", 2.593, 7.562, 12.497], ["Si", 10.548, 1.45, 13.394], ["Si", 1.314, 5.711, 13.583], ["Si", 9.328, 5.715, 13.583], ["Si", 6.672, 5.683, 13.6], ["Si", 3.883, 5.917, 13.611], ["Co", 5.11, 1.953, 13.662], ["Co", 2.783, 4.009, 14.27], ["Si", 1.363, 8.174, 14.399], ["Co", 7.982, 4.045, 14.411], ["Si", 3.966, 8.388, 14.418], ["Si", 6.545, -0.007, 14.435], ["Si", 9.216, 8.158, 14.46], ["Co", 5.289, 6.634, 15.156], ["Si", 1.348, 2.416, 15.222], ["Co", 0.006, 6.548, 15.251], ["Si", 9.261, 2.394, 15.271], ["Si", 6.629, 2.431, 15.34], ["Si", 3.91, 2.408, 15.46], ["Si", 1.373, 4.872, 16.054], ["Si", 3.991, 4.929, 16.098], ["Si", 9.271, 4.887, 16.098], ["Co", 7.951, 0.692, 16.102], ["Si", 6.625, 4.933, 16.104], ["Co", 2.592, 0.684, 16.114], ["Co", 0.012, 3.214, 16.896], ["Si", 6.613, 7.416, 16.935], ["Si", 3.973, 7.431, 16.936], ["Si", 9.295, 7.413, 16.947], ["Si", 1.289, 7.406, 16.964], ["Co", 5.296, 3.261, 17.008], ["Co", 2.647, 5.738, 17.757], ["Si", 9.289, 1.549, 17.786], ["Co", 7.955, 5.745, 17.776], ["Si", 1.305, 1.537, 17.808], ["Si", 6.628, 1.55, 17.794], ["Si", 3.955, 1.535, 17.82], ["Si", 9.299, 4.054, 18.605], ["Si", 1.31, 4.061, 18.614], ["Co", 10.603, 8.269, 18.633], ["Co", 5.296, 8.263, 18.619], ["Si", 6.644, 4.079, 18.658], ["Si", 3.957, 4.076, 18.662], ["Si", 3.962, 6.584, 19.465], ["Si", 9.283, 6.576, 19.467], ["Si", 6.629, 6.586, 19.47], ["Si", 1.312, 6.577, 19.457], ["Co", 2.632, 2.384, 19.484], ["Co", 7.962, 2.383, 19.474], ["Si", 1.309, 0.696, 20.318], ["Si", 6.627, 0.696, 20.311], ["Si", 3.967, 0.695, 20.319], ["Si", 9.279, 0.7, 20.318], ["Co", 10.614, 4.896, 20.3], ["Co", 5.297, 4.912, 20.321], ["Si", 9.286, 3.221, 21.155], ["Si", 3.969, 3.223, 21.161], ["Si", 1.306, 3.221, 21.161], ["Si", 6.628, 3.222, 21.155], ["Co", 7.958, 7.42, 21.151], ["Co", 2.635, 7.419, 21.149], ["Si", 6.628, 5.745, 21.996], ["Si", 1.306, 5.74, 21.987], ["Si", 9.287, 5.739, 21.988], ["Si", 3.966, 5.743, 21.995], ["Co", 5.298, 1.54, 21.994], ["Co", 10.611, 1.539, 21.999]], "upper_crystal": {"fills_the_heights_above_A": 22.415, "vectors_A": [[5.3155, 0.0, 0.0], [0.0, 8.4046, 0.0], [-2.6578, 2.5214, 0.8405]], "atoms_A": [["Co", 5.296, 8.263, 18.633], ["Si", 3.967, 9.104, 20.314], ["Si", 1.309, 10.785, 23.676]]}}, "notes_on_the_results": {"doubts": ["Few or none of the search's random starts led straight to this form, so a lower one may well exist."]}, "run_times": ["r²SCAN relaxation between two leads, in our DFT code (231 atoms): 19 s on one H200.", "r²SCAN relaxation of a bicrystal and its third vector, in our DFT code, 2 runs (174 atoms): 60 to 125 s each on 32 vCPUs (AMD EPYC).", "r²SCAN relaxation between two leads, in our DFT code (231 atoms): 21 s on one H100.", "r²SCAN transmission in our DFT code, 2 runs (351 atoms): 367 to 470 s each on one H100.", "PBEsol transmission in our DFT code, 2 runs (351 atoms): 323 to 341 s each on one H100.", "LAK transmission in our DFT code, 2 runs (351 atoms): 445 to 471 s each on one H100."]}